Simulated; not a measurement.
{"formula": "YbAu3", "space_group": "Pmmn", "property": "plasma frequency and Fermi velocity", "method": {"name": "r²SCAN", "program": "The DFT code and BoltzTraP2 26.3.1", "known_error": "In our tests on 28 metals, its plasma frequencies missed the measured ones by 13% in the median and were mostly too high, most of all in the magnets Fe and FeSn, at 1.7 and 2.6 times the measured."}, "notes": ["BoltzTraP2 interpolated the bands from 4076 irreducible k-points. The sums over the Fermi surface are at 300 K, without spin–orbit coupling. The plasma frequency is Drude's, unscreened. All electrons are taken to have one mean free path λ, which isn't calculated. Correlations that make electrons heavier are left out.", "These are the figures of the magnetic order that is given, and can change much with that order.", "The remaining notes are on the crystal's structure and ground state.", "r²SCAN binds trivalent Yb too weakly, by about 0.6 eV for each Yb atom beyond its usual error, and divalent YbCl₂ by 0.4, in our tests against measurement. It also puts Yb's filled 4f levels too high, which narrows the gap of a compound of divalent Yb or closes it."], "caution": "The crystal's structure or ground state is in some doubt; see the notes after the results.", "structure": {"origin_choice": 2, "cell": {"a": 4.963, "b": 6.095, "c": 5.191}, "sites": [["Yb", "2a", 0.25, 0.25, 0.1598], ["Au", "2b", 0.25, 0.75, 0.177], ["Au", "4e", 0.25, -0.0041, 0.6659]], "relaxed_in": "r²SCAN", "starting_structure": "a measured one from the Crystallography Open Database"}, "values": {"plasma_frequency_eV": 3.25, "rms_fermi_velocity_1e5_m_per_s": 2.26, "resistivity_times_mean_free_path_1e-16_ohm_m2": 15.6, "lowest_plasma_frequency_eV": 3.21, "highest_plasma_frequency_eV": 3.28, "resistivity_times_mean_free_path_along_best_axis_1e-16_ohm_m2": 15.4, "resistivity_times_mean_free_path_along_worst_axis_1e-16_ohm_m2": 16.1}, "ground_state": {"method": "r²SCAN", "program": "dft", "energy_above_hull_meV_per_atom": 0, "magnetic_order": "antiferromagnetic", "kind_of_order_is_decided_in_this_method": false}, "notes_on_the_results": {"notes": ["The plasma frequency is 3.28 eV along c, 3.26 along a and 3.21 along b, with a root mean square of 3.25. On their own k-mesh, these sums have 1.56 states per eV and atom at the Fermi level.", "The resistivity times λ is 15.4 × 10⁻¹⁶ Ω m² along a, 15.4 along c and 16.1 along b, with a harmonic mean of 15.6.", "The remaining notes are on the crystal's structure and ground state.", "Learned potentials relaxed some other structures of this formula and put them higher, and DFT didn't calculate them, so one may still be lower.", "The magnetic order is undecided, since the lowest states are too close to rank with confidence. DFT often gives a metal weak moments that the real one lacks, so this one's may not be real.", "Spin–orbit coupling takes the ground state's density of states at the Fermi level from 1.21 to 2.06 per eV per atom. So large a change may come from a sharp peak, and is then unreliable."]}, "run_times": {"this_property": ["r²SCAN single point with band energies, 32 runs (16 atoms, 288 k-points, spin-polarised): from 2.9 min (bands at 160 k-points) to 4.6 min (bands at 291 k-points) on 16 vCPUs, summing to 2.0 h.", "BoltzTraP2, band interpolation and Boltzmann transport, 4 runs (16 atoms, 30 bands): from 13 s (72 irreducible k-points) to 34 s (1,550 irreducible k-points) on 4 vCPUs, summing to 89 s.", "BoltzTraP2, band interpolation and Boltzmann transport (16 atoms, 30 bands, 4,076 irreducible k-points): 84 s on 32 vCPUs (AMD EPYC).", "Together these used 33 vCPU-hours."]}}